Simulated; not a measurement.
{"formula": "Sr8Ag3Au2", "space_group": "Cmmm", "property": "relaxed structure and formation energy", "method": {"name": "r²SCAN", "program": "dft", "known_error": "On alloys and other crystals with few anions or none in our tests, it missed measured formation enthalpies by 0.05 eV per atom and volumes by 1.5% on average. Its competing phases and elements may have used any of our builds. Put on one zero, their energies agreed within 0.13 meV per atom in nine of ten, but about one magnetic run in fifty ended in another state."}, "notes": ["A learned potential took the relaxation's first steps, and DFT finished it. No distortion of lower symmetry was looked for, except any that an order of spins or orbitals brings, so the crystal may be unstable against one.", "The values with spin–orbit coupling rest on a further run, with no atom moved. All the others leave it out.", "The hull is built from a list of measured and predicted phases of these elements, in the same method. Most of those were relaxed by a learned potential and then loosely by DFT, which in a few left the potential's cell as it was.", "In our tests the cohesive energies of 22 transition metals missed by 0.4 eV per atom on average, and a compound carries its elements' errors in proportion.", "The states at the Fermi level are averaged over about 0.1 eV.", "A label such as Sr1 counts that element's sites, in the structure's order.", "The formation energy is relative to fcc Sr (ferromagnetic in r²SCAN, unlike the real metal; the moments lower that metal by about 8 meV per Sr atom), fcc Ag and fcc Au.", "Our list of phases has no other structure of this formula, so none was compared."], "values": {"formation_energy_eV_per_atom": -0.332, "energy_above_hull_meV_per_atom": 79, "cohesive_energy_eV_per_atom": 2.63, "band_gap_eV": 0.0, "states_at_fermi_level_per_eV_per_atom": 0.85, "unenhanced_sommerfeld_coefficient_mJ_per_K2_per_mol_of_atoms": 2.01, "density_g_per_cm3": 5.13, "volume_Å3_per_atom": 35.3, "magnetic_order": "none", "formation_energy_with_spin_orbit_eV_per_atom": -0.337, "band_gap_with_spin_orbit_eV": 0.0, "states_at_fermi_level_with_spin_orbit_per_eV_per_atom": 0.9, "dimensions_of_bonding": 3, "is_polar": false, "nearest_neighbours_Å": {"Sr–Au": 3.31, "Sr–Ag": 3.33}, "neighbours": {"Sr1": "2 Au at 3.31 Å, 2 Ag at 3.36 Å and 6 Sr (1 at 3.82, 4 at 3.87 and 1 at 3.89 Å)", "Sr2": "4 Ag (2 at 3.34 and 2 at 3.35 Å), 2 Au at 3.35 Å and 6 Sr (1 at 3.82, 4 at 3.85 and 1 at 3.88 Å)", "Sr3": "2 Au at 3.32 and 3.33 Å, 3 Ag (1 at 3.33 and 2 at 3.35 Å) and 6 Sr at 3.82 to 3.89 Å", "Ag1": "8 Sr (4 at 3.33 and 4 at 3.35 Å) [cube]", "Ag2": "8 Sr (2 at 3.34, 4 at 3.35 and 2 at 3.36 Å)", "Au": "8 Sr at 3.31 to 3.35 Å [cube]"}, "shortest_distances_of_other_pairs_Å": {"Ag–Ag": 3.85, "Ag–Au": 3.89}, "lowest_mixture_of_other_formulas": [{"formula": "Sr7Au3", "space_group": "Pnma", "share_of_atoms": 0.513, "formation_energy_eV_per_atom": -0.539, "structure_is_by_analogy": true}, {"formula": "SrAg", "space_group": "Pnma", "share_of_atoms": 0.359, "formation_energy_eV_per_atom": -0.29, "structure_is_from": "the Materials Project"}, {"formula": "Sr3Ag2", "space_group": "R-3", "share_of_atoms": 0.128, "formation_energy_eV_per_atom": -0.236, "structure_is_from": "the Materials Project"}], "energy_above_that_mixture_meV_per_atom": 79}, "structure": {"cell": {"a": 10.908, "b": 15.411, "c": 5.46}, "sites": [["Sr", "4i", 0, 0.1264, 0], ["Sr", "4i", 0, 0.374, 0], ["Sr", "8q", 0.2484, 0.3738, 0.5], ["Ag", "2c", 0.5, 0, 0.5], ["Ag", "4g", 0.2505, 0, 0], ["Au", "4j", 0, 0.2476, 0.5]], "relaxed_in": "r²SCAN", "before_relaxation": {"source": "a calculated one from the Alexandria database", "space_group": "Cmmm", "cell": {"a": 11.048, "b": 15.552, "c": 5.485}, "sites": [["Sr", "4i", 0, 0.126, 0], ["Sr", "4i", 0, 0.374, 0], ["Sr", "8q", 0.2485, 0.3736, 0.5], ["Ag", "2c", 0.5, 0, 0.5], ["Ag", "4g", 0.2492, 0, 0], ["Au", "4j", 0, 0.2466, 0.5]]}}, "notes_on_the_results": {"notes": ["The Sr₇Au₃ in the mixture lies 2 meV per atom below a measured form, which is in space group P6_3mc (COD 1510514).", "No lower state came from starting with parallel spins."]}, "run_times": {"relaxation_and_ground_state": ["The learned potential PET-MAD, first guess at the structure, which DFT may not use (13 atoms): 10 s on 4 vCPUs (AMD EPYC).", "r²SCAN single point, 2 runs (13 atoms): 15 s (80 k-points, light settings) and 88 s (24 k-points, spin-polarised) on 4 vCPUs (Intel Xeon).", "r²SCAN single point, 2 runs (13 atoms, 80 k-points, spin-polarised, light settings): 14 to 21 s each on 16 vCPUs.", "r²SCAN relaxation, 2 runs (13 atoms): 10 s (96 k-points, 5 steps) and 22 s (224 k-points, 3 steps) on 16 vCPUs.", "r²SCAN single point with band energies (13 atoms, 120 k-points, bands at 88 k-points): 22 s on 16 vCPUs (Intel Xeon).", "r²SCAN single point with density of states (13 atoms, 54 k-points, 432-point k-mesh for the density of states): 10 s on 16 vCPUs (AMD EPYC).", "r²SCAN+SOC single point with density of states (13 atoms, 54 k-points, 432-point k-mesh for the density of states): 72 s on 16 vCPUs (Intel Xeon).", "Together these used 53 vCPU-minutes."]}}